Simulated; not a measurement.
{"material": "amorphous SiO₂/largely crystalline HfO₂ with an oxide layer of Cs", "family": "dipole layers between amorphous silica and largely crystalline hafnia", "design": {"dopant": "Cs", "codopant": null, "share": 50}, "added_cations_1e14_per_cm2": {"Cs": 7.26}, "method": "Learned potentials made this structure. NEP89 quenched the two films, and PET-MAD relaxed them, and then, with every mass set to 25 u, melted the middle of the stack at 5000 K, held it at 3200 K for 4.5 ps, cooled it to 1400 K in 9 ps and then to 100 K, and relaxed it. r²SCAN at 500 eV (PAW, Γ point, dipole correction) then relaxed it for up to 12 steps, towards 0.12 eV/Å. Atoms tagged 0 stayed where the potentials put them, and those tagged 2 moved as one body. The undoped stacks' and crystalline oxides' values were calculated beforehand in the DFT code, with the same PAW files. A threshold shift is the vacuum step of a blank, which is the same stack with a layer of HfO₂, less this stack's.", "check_against_measurements": "This method missed its check: for six elements, differences between mean shifts were 0.32 V off, where 0.25 was allowed and predicting no change gives 0.44. That supports a large change's direction, and not its size. The other quantities are unchecked. No measured shift was compared for Cs.", "limits": "There is no silicon channel, gate metal or fixed charge, and the layer was put at the interface by hand. The potentials have no explicit long-range electrostatics. PET-MAD's energies favour large dipoles more than r²SCAN's do, so it probably exaggerates differences between layers. The slab's free faces can set its gap. The melt's height is fixed by an assumed volume for each oxide, which the added thickness mostly repeats.", "note": "This is one small glass. Its step scatters from glass to glass by 0.6 to 1.2 V, depending on the layer, so only the mean of many is a prediction. A state's shares are as the DFT code divides it among the atoms, and another division would give other shares.", "zero_of_the_shifts": "The blank only adds HfO₂ to HfO₂, which should shift nothing, yet its vacuum step lies 0.26 ± 0.05 V from that of the stack with no layer, for an unknown cause. So the zero of these shifts is unsure by about that much, and those from the blank were mostly more negative than the measured ones.", "threshold_shift_of_all_cells_V": {"mean": -2.41, "standard_error": 0.131, "cells": 118, "mean_from_the_stack_with_no_layer": -2.133}, "r2SCAN": {"vacuum_step_hafnia_less_silica_eV": -1.494, "slab_gap_eV": 2.856, "highest_filled_state_shares": {"O": 0.93, "Si": 0.03, "Hf": 0.0, "Cs": 0.04}, "lowest_empty_state_shares": {"O": 0.39, "Si": 0.0, "Hf": 0.61, "Cs": 0.0}, "threshold_shift_V": 0.578, "largest_force_left_eV_per_angstrom": 0.569, "dopants": {"Cs": {"effective_coordination_number": 5.46, "oxygen_bond_angstrom": 3.056, "share_of_its_oxygens_on_Si": 0.68, "share_of_its_oxygens_on_Hf": 0.45}}, "Si_O_Si_bridges": 43, "oxygens_on_one_Si": 10, "O_O_bonds": 0}, "structure_from_the_learned_potentials": {"cell_angstrom": [10.5, 10.5, 31.0], "elements": "O O O O O O O O O O Si O O Si O Si O Si Si Si O O Si O Si Si O O O O O O O O O Si Si Si Si O O O O Si Si Si Si O O O O O O Si O Si Si Si O Si Si O O O Si O O O O O O O O O Hf O O Hf O O O O Hf Hf O Hf Hf O O O O O O O Hf Hf Hf O O O Hf O O O O Hf O O O O O Hf Hf O O O O Hf O O O Hf Hf O O Hf Hf O O O Hf O Hf O O Hf Hf O Hf O Hf O O O Cs Cs O O Cs Cs O Cs Cs Cs Cs O", "tags": "111111010110011001101100110001111110100000001100101011010100010101000000212212122222111121121111122112211112221212222211212122112222211111212211111111111111", "positions_angstrom": [[3.393, 5.13, 12.779], [1.747, 6.83, 11.705], [8.806, 9.964, 10.755], [0.68, 0.714, 10.627], [9.896, 3.314, 10.298], [10.101, 7.518, 13.292], [4.453, 9.65, 6.984], [3.086, 7.156, 17.699], [8.537, 1.467, 6.536], [9.842, 5.722, 11.351], [3.154, 6.037, 11.475], [7.376, 3.233, 5.223], [0.946, 4.693, 7.224], [2.366, 5.017, 14.062], [6.164, 0.098, 10.819], [6.876, 3.673, 9.146], [5.668, 2.308, 6.748], [2.91, 3.174, 16.435], [0.834, 2.441, 10.544], [7.638, 4.477, 6.264], [7.662, 4.625, 10.201], [6.961, 2.126, 9.556], [7.037, 1.801, 6.008], [3.736, 7.984, 9.043], [3.468, 6.125, 16.508], [10.1, 10.266, 9.822], [4.227, 7.091, 6.637], [0.634, 2.072, 6.816], [2.06, 8.692, 7.118], [7.358, 9.55, 12.847], [5.046, 6.168, 16.134], [3.304, 5.488, 9.904], [7.938, 1.61, 12.328], [0.836, 5.221, 13.539], [3.049, 4.704, 17.144], [10.15, 5.696, 7.248], [6.297, 7.224, 16.037], [1.544, 3.213, 7.554], [5.978, 0.838, 9.395], [6.539, 0.26, 5.631], [0.088, 8.867, 8.95], [5.784, 6.479, 8.613], [7.687, 3.846, 7.762], [4.573, 2.698, 7.874], [6.667, 9.539, 14.358], [4.445, 6.648, 9.588], [0.469, 8.68, 7.368], [9.09, 5.178, 6.123], [4.548, 6.954, 11.221], [5.279, 3.87, 8.788], [6.243, 7.93, 14.564], [10.352, 9.984, 6.592], [1.59, 2.813, 11.853], [7.621, 0.218, 11.726], [9.738, 0.863, 8.723], [0.343, 6.366, 12.477], [5.798, 6.813, 7.006], [9.325, 4.797, 10.112], [4.536, 1.378, 8.829], [9.944, 0.983, 7.122], [3.575, 8.362, 7.454], [8.02, 9.717, 15.299], [6.461, 5.6, 6.177], [2.617, 3.638, 14.804], [6.073, 9.755, 6.847], [4.322, 2.478, 16.489], [9.519, 5.755, 8.741], [6.605, 8.215, 6.695], [3.15, 3.108, 7.213], [6.627, 10.364, 8.263], [1.504, 2.949, 9.141], [10.481, 7.232, 6.851], [4.666, 1.322, 23.96], [4.424, 7.055, 20.909], [1.164, 8.043, 25.35], [1.162, 9.297, 23.766], [9.856, 8.254, 16.858], [6.413, 5.458, 24.249], [4.628, 10.239, 20.338], [1.166, 6.572, 23.962], [6.412, 4.084, 25.72], [8.16, 9.299, 23.767], [9.914, 5.46, 24.249], [4.666, 2.791, 25.351], [8.32, 6.719, 19.24], [1.037, 4.57, 21.532], [2.986, 6.342, 19.543], [9.947, 5.612, 22.123], [8.164, 6.574, 23.959], [0.516, 10.084, 14.778], [8.18, 4.458, 20.466], [1.167, 4.046, 23.77], [6.926, 8.2, 21.365], [1.88, 7.61, 20.659], [5.072, 8.757, 21.599], [1.234, 1.351, 21.577], [4.553, 1.304, 21.539], [2.916, 1.644, 25.777], [2.914, 4.085, 25.728], [2.635, 6.276, 15.098], [8.228, 6.459, 21.158], [9.909, 1.645, 25.777], [2.916, 6.895, 25.777], [6.512, 5.584, 22.147], [4.344, 4.815, 19.683], [9.753, 8.759, 14.938], [1.416, 5.094, 19.72], [6.413, 9.335, 25.725], [8.164, 1.327, 23.951], [4.664, 6.574, 23.958], [2.883, 0.117, 22.238], [9.912, 0.209, 24.25], [4.784, 4.764, 21.539], [6.413, 6.893, 25.776], [9.914, 6.895, 25.775], [4.67, 9.298, 23.765], [4.661, 4.046, 23.768], [2.914, 0.209, 24.249], [8.232, 9.576, 19.275], [10.416, 2.877, 21.497], [1.163, 1.322, 23.966], [8.187, 9.932, 21.197], [4.666, 8.043, 25.349], [1.097, 10.414, 20.277], [2.914, 9.336, 25.718], [8.164, 2.793, 25.346], [8.039, 3.023, 21.664], [8.157, 1.396, 20.682], [8.164, 4.051, 23.764], [6.418, 1.642, 25.774], [8.163, 8.044, 25.351], [9.912, 4.087, 25.721], [6.416, 0.206, 24.249], [2.881, 5.246, 22.155], [10.025, 0.143, 22.208], [0.824, 8.888, 21.578], [8.143, 8.12, 17.889], [5.436, 10.491, 14.496], [1.164, 2.795, 25.354], [6.282, 0.134, 22.188], [2.915, 5.457, 24.254], [9.909, 9.336, 25.722], [2.881, 2.538, 21.304], [6.221, 8.335, 17.24], [7.408, 7.349, 11.284], [3.809, 10.213, 17.067], [9.511, 8.194, 21.383], [7.708, 6.524, 16.371], [6.424, 3.896, 17.886], [10.209, 2.283, 14.015], [5.855, 2.914, 21.491], [10.368, 5.135, 17.243], [2.818, 10.348, 12.801], [5.544, 2.744, 13.735], [10.184, 0.768, 17.743], [1.574, 2.51, 16.942]]}, "structure_after_r2SCAN": {"cell_angstrom": [10.5, 10.5, 31.0], "elements": "O O O O O O O O O O Si O O Si O Si O Si Si Si O O Si O Si Si O O O O O O O O O Si Si Si Si O O O O Si Si Si Si O O O O O O Si O Si Si Si O Si Si O O O Si O O O O O O O O O Hf O O Hf O O O O Hf Hf O Hf Hf O O O O O O O Hf Hf Hf O O O Hf O O O O Hf O O O O O Hf Hf O O O O Hf O O O Hf Hf O O Hf Hf O O O Hf O Hf O O Hf Hf O Hf O Hf O O O Cs Cs O O Cs Cs O Cs Cs Cs Cs O", "tags": "111111010110011001101100110001111110100000001100101011010100010101000000212212122222111121121111122112211112221212222211212122112222211111212211111111111111", "positions_angstrom": [[3.364, 5.008, 12.64], [1.751, 6.794, 11.605], [8.791, 9.844, 10.72], [0.623, 0.726, 10.632], [9.86, 3.336, 10.273], [10.149, 7.585, 13.168], [4.453, 9.65, 6.984], [3.372, 7.199, 17.422], [8.537, 1.467, 6.536], [9.785, 5.749, 11.339], [3.145, 5.99, 11.384], [7.376, 3.233, 5.223], [0.946, 4.693, 7.224], [2.346, 4.968, 13.929], [6.156, 0.052, 10.809], [6.876, 3.673, 9.146], [5.668, 2.308, 6.748], [3.02, 3.194, 16.342], [0.78, 2.444, 10.521], [7.638, 4.477, 6.264], [7.629, 4.644, 10.208], [6.952, 2.13, 9.578], [7.037, 1.801, 6.008], [3.736, 7.984, 9.043], [3.602, 6.13, 16.237], [10.076, 10.24, 9.816], [4.227, 7.091, 6.637], [0.634, 2.072, 6.816], [2.06, 8.692, 7.118], [7.429, 9.398, 12.889], [5.174, 6.031, 15.816], [3.324, 5.484, 9.817], [7.955, 1.441, 12.301], [0.813, 5.242, 13.456], [3.128, 4.78, 16.984], [10.15, 5.696, 7.248], [6.274, 7.25, 15.896], [1.544, 3.213, 7.554], [5.978, 0.838, 9.395], [6.539, 0.26, 5.631], [0.088, 8.867, 8.95], [5.784, 6.479, 8.613], [7.687, 3.846, 7.762], [4.573, 2.698, 7.874], [6.625, 9.669, 14.364], [4.472, 6.663, 9.569], [0.469, 8.68, 7.368], [9.09, 5.178, 6.123], [4.546, 6.914, 11.208], [5.279, 3.87, 8.788], [5.896, 8.199, 14.643], [10.352, 9.984, 6.592], [1.529, 2.822, 11.836], [7.622, 0.048, 11.694], [9.738, 0.863, 8.723], [0.35, 6.396, 12.386], [5.798, 6.813, 7.006], [9.29, 4.825, 10.095], [4.536, 1.378, 8.829], [9.944, 0.983, 7.122], [3.575, 8.362, 7.454], [7.892, 9.675, 15.425], [6.461, 5.6, 6.177], [2.515, 3.619, 14.747], [6.073, 9.755, 6.847], [4.463, 2.582, 16.238], [9.519, 5.755, 8.741], [6.605, 8.215, 6.695], [3.15, 3.108, 7.213], [6.627, 10.364, 8.263], [1.504, 2.949, 9.141], [10.481, 7.232, 6.851], [5.021, 0.983, 23.556], [5.0, 6.596, 20.51], [1.518, 7.704, 24.946], [1.516, 8.958, 23.363], [9.987, 8.254, 16.508], [6.767, 5.12, 23.845], [4.995, 9.926, 19.911], [1.521, 6.233, 23.558], [6.767, 3.745, 25.316], [8.515, 8.96, 23.363], [10.268, 5.121, 23.846], [5.02, 2.452, 24.947], [8.561, 6.604, 18.766], [1.364, 4.345, 21.111], [3.358, 6.16, 19.167], [10.227, 5.274, 21.736], [8.518, 6.236, 23.556], [0.32, 10.298, 14.539], [8.571, 4.234, 19.895], [1.521, 3.707, 23.366], [7.277, 7.9, 21.031], [2.685, 7.6, 20.444], [5.378, 8.419, 21.162], [1.622, 1.097, 21.133], [4.916, 0.984, 21.124], [3.27, 1.305, 25.373], [3.268, 3.746, 25.324], [2.72, 6.266, 14.875], [8.583, 6.233, 20.675], [10.263, 1.306, 25.373], [3.27, 6.556, 25.374], [6.972, 5.081, 21.727], [4.54, 4.488, 19.263], [9.649, 8.897, 14.682], [1.624, 5.228, 19.422], [6.768, 8.996, 25.321], [8.519, 0.988, 23.547], [5.018, 6.235, 23.554], [3.235, -0.197, 21.833], [10.266, -0.13, 23.846], [5.09, 4.484, 21.089], [6.767, 6.554, 25.373], [10.268, 6.556, 25.372], [5.024, 8.959, 23.361], [5.015, 3.708, 23.365], [3.268, -0.13, 23.846], [8.484, 9.477, 18.986], [10.92, 2.632, 20.86], [1.517, 0.983, 23.563], [8.536, 9.722, 20.908], [5.02, 7.704, 24.945], [1.46, 10.17, 19.825], [3.268, 8.997, 25.315], [8.518, 2.454, 24.942], [8.207, 2.973, 21.239], [8.496, 1.219, 20.543], [8.518, 3.712, 23.36], [6.773, 1.303, 25.37], [8.517, 7.705, 24.947], [10.267, 3.748, 25.317], [6.77, -0.132, 23.845], [3.219, 4.962, 21.762], [10.433, -0.15, 21.804], [1.246, 8.653, 21.145], [8.279, 8.113, 17.547], [5.547, 10.79, 14.375], [1.518, 2.456, 24.95], [6.604, -0.208, 21.794], [3.269, 5.118, 23.85], [10.263, 8.997, 25.318], [3.307, 2.224, 20.903], [6.258, 8.069, 17.282], [7.137, 6.573, 12.518], [3.826, 10.278, 16.994], [9.944, 7.89, 20.903], [7.774, 6.702, 15.812], [6.687, 3.781, 17.421], [10.021, 2.446, 13.889], [6.16, 2.623, 20.962], [10.52, 5.145, 16.976], [2.749, 10.592, 12.804], [5.589, 2.835, 13.449], [10.169, 0.943, 17.614], [1.803, 2.478, 17.032]]}, "run_times": ["melt and quench of 2 cells with the learned potential PET-MAD, 64 runs (156 atoms): 2,062 to 5,764 s each on 4 vCPUs (AMD EPYC, Intel Xeon).", "r²SCAN relaxation, 125 runs (156 atoms): 145 to 1,074 s each on 16 vCPUs (AMD EPYC, Intel Xeon).", "HSE06 single point, 4 runs (156 atoms): 440 to 993 s each on 16 vCPUs (AMD EPYC, Intel Xeon)."]}